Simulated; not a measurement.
{"formula": "Ac2AgPuO8", "space_group": "P-1", "property": "electric field gradients and quadrupole couplings", "method": {"name": "r²SCAN", "program": "dft", "known_error": "In our tests on 74 crystals, none a known magnet or with a U, 83 quadrupole couplings lay typically 10% from the measured ones, but small ones can be far off, and in four salts with nearly degenerate d orbitals Fe's Mössbauer splittings were mostly 1.6 to 3 times too large."}, "notes": ["The gradients are for atoms at rest. Vzz is the tensor's principal value of largest size. A coupling is the size of eQVzz/h, for the isotope's tabulated quadrupole moment Q (Stone, IAEA, INDC(NDS)-0833, 2021). A site's number counts its element's sites in the structure's order.", "Spin–orbit coupling is left out, which can move the gradients at and beside Pu. In our tests it moved some heavy elements' by next to nothing, and Bi's in Bi₂Se₃ by over half.", "We haven't compared a gradient at Ac with measurement, so the known error doesn't cover it.", "The gradients are those of the magnetic state, whose order, uneven filling of the orbitals or slight distortion can give a site a gradient or an asymmetry that the structure's symmetry forbids. Where it makes a site's atoms differ, the largest is given. An NQR line leaves out the hyperfine field of that order, which would split it.", "The remaining notes are on the crystal's structure and ground state.", "A partly filled 5f shell has several states in r²SCAN, and a calculation can end in one that is up to 0.1 eV per atom above the lowest, with another gap and another ranking of the magnetic orders.", "r²SCAN puts the filled 5f levels of plutonium too high and the empty ones too low, so the real gap may be much wider than r²SCAN's, as it was by 1.5 to 2 eV in our tests of three dioxides.", "r²SCAN can choose the wrong magnetic order, or give one to a crystal that really has none."], "caution": "Some of these results are doubtful; see the notes after them.", "values": {"sites": {"Ag": {"Vzz_1e21_V_per_m2": -4.29, "asymmetry": 0.81}, "Ac": {"Vzz_1e21_V_per_m2": -28.1, "asymmetry": 0.61}, "Pu": {"Vzz_1e21_V_per_m2": null}, "O1": {"Vzz_1e21_V_per_m2": 11.2, "asymmetry": 0.24, "Vzz_axis": "towards a neighbouring Ag", "isotope": "17O", "quadrupole_coupling_size_MHz": 6.93, "highest_NQR_line_MHz": 2.05}, "O2": {"Vzz_1e21_V_per_m2": 5.29, "asymmetry": 0.51, "Vzz_axis": "towards a neighbouring Pu", "isotope": "17O", "quadrupole_coupling_size_MHz": 3.28, "highest_NQR_line_MHz": 0.94}, "O3": {"Vzz_1e21_V_per_m2": 12.1, "asymmetry": 0.26, "Vzz_axis": "towards a neighbouring Ag", "isotope": "17O", "quadrupole_coupling_size_MHz": 7.5, "highest_NQR_line_MHz": 2.22}, "O4": {"Vzz_1e21_V_per_m2": 5.14, "asymmetry": 0.52, "Vzz_axis": "towards a neighbouring Pu", "isotope": "17O", "quadrupole_coupling_size_MHz": 3.18, "highest_NQR_line_MHz": 0.91}}}, "structure": {"cell": {"a": 4.621, "b": 5.386, "c": 7.84, "alpha": 80.18, "beta": 85.26, "gamma": 81.03}, "sites": [["Ag", "1a", 0, 0, 0], ["Ac", "2i", 0.4562, 0.4289, 0.7664], ["Pu", "1b", 0, 0, 0.5], ["O", "2i", 0.0234, 0.1784, 0.7504], ["O", "2i", 0.1098, 0.2754, 0.3452], ["O", "2i", 0.3414, 0.7458, 0.9548], ["O", "2i", 0.3782, 0.7915, 0.4976]], "relaxed_in": "r²SCAN", "starting_structure": "a calculated one from the Alexandria database"}, "ground_state": {"method": "r²SCAN", "program": "dft", "energy_above_hull_meV_per_atom": 62, "magnetic_order": "ferromagnetic", "kind_of_order_is_decided_in_this_method": false}, "notes_on_the_results": {"notes": ["In 10²¹ V/m², Vzz comes out as −65.7 (asymmetry 0.88) at Pu. That isn't given as a value, since the f shell may be partly filled, and this calculation can't be relied on for which of its orbitals are filled.", "By Löwdin's projections, O1's p orbital along the axis of Vzz holds 1.45 electrons, and the two across it 1.69 each on average; O2's p orbital along the axis of Vzz holds 1.42 electrons, and the two across it 1.57 each on average; O3's p orbital along the axis of Vzz holds 1.44 electrons, and the two across it 1.72 each on average. These counts move charge from anions to cations, so they compare only between sites with like neighbours, and to about 0.03 electron. In our tests such counts followed large changes of a gradient, but not always those of about 10%.", "Where the asymmetry is near 1, Vzz's sign and axis say little.", "The remaining notes are on the crystal's structure and ground state.", "The ground state's moments on plutonium are the spins alone, without the orbital moments that spin–orbit coupling brings. The real moments on plutonium, and their order, may be quite different, or they may vanish.", "The magnetic order is undecided, since the lowest states are too close to rank with confidence.", "The gap depends on the order: in r²SCAN and on the same k-points, another state, with opposed spins and no net moment, has a gap that is 0.07 eV wider."]}, "run_times": {"this_property": ["r²SCAN single point with electric field gradients (12 atoms, 240 k-points, spin-polarised): 43 s on 16 vCPUs (Intel Xeon).", "r²SCAN single point (12 atoms, 240 k-points, spin-polarised): 53 s on 16 vCPUs (Intel Xeon).", "Together these used 26 vCPU-minutes."]}}